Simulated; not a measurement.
{"what": "The passage of one Ni atom through monolayer 1H-WSe₂ with a vacancy of one W and all its six Se neighbours.", "series": ["Metals through monolayer 1H-WSe₂ with a vacancy of one W and all its six Se neighbours (the metal changes)", "Ni through openings in monolayer 1H-WSe₂ (the opening changes)"], "method": "Plane-wave PAW DFT in our DFT code, with a smooth cutoff about 480 eV, Gaussian smearing of 0.01 eV, a dipole correction and a search for lower electronic states at each minimum and top. Structures, and every value that names no other method, are from r²SCAN+rVV10 on Γ alone, at its own lattice constant. The values of HSE06+rVV10, rev-vdW-DF2, RPBE are single points at those structures, and not their own minima or saddles. HSE06's rVV10 has our DFT code's own fitted damping. RPBE has no dispersion. Each value under energies includes the change that r²SCAN+rVV10 gave on a Γ-centred 3×3 k-mesh. The periodic cell is neutral, with one guest, and the sheet free-standing, with no substrate, metal film or field. Energies are static, with no zero-point or thermal terms, and with collinear spin and no spin–orbit coupling.", "search": "The learned potential PET-MAD-S 1.6 proposed the structures: it dropped the atom on up to ten spots of each face (or of one, where they're alike) and put it at 16 random places in the sheet, all within 3.9 Å of the defect's middle. The minima and tops given here were then relaxed in r²SCAN+rVV10, with every atom free and the cell fixed, the tops by a climbing elastic band. The atom was also dropped into the widest channel in r²SCAN+rVV10 itself. The path is the lowest over all those hops, which may be joined through copies by symmetry. Hops that looked far lower than the highest weren't climbed. No path was tried on which the atom stays behind in place of one of the sheet's, so a lower route may exist.", "lab_check": "The barriers are unchecked, as we found no measured one for a metal's passage through a known opening. Against related measurements, mostly on supported sheets or bulk crystals, r²SCAN+rVV10 missed two of our marks. Taking a top under the free atom's energy plus 0.3 eV as passable, it gave 4 of 5 reported outcomes (3 of them inferred with DFT's help), but not the only one that was blocked, Au at bilayer silica. For K on graphene it gave a binding 46% (0.46 eV) stronger, and a height just over 7% lower, than those on graphite, against marks of 25% and 7%. It met our marks on 6 bond lengths in graphene's holes (1.2% off on average; 4 are EXAFS fits of N-doped carbon powders) and on adatoms' sites and magnetism (5 of 6 right, but not Co's site).", "known_errors": "The search can miss a lower path or minimum. A second one, with other random starts and twice the effort, moved 5 of 58 random cases' barriers by over 0.1 eV: one down by 0.4 eV (53%), and four up by 8 to 14%. Another learned potential led DFT to a barrier over 0.1 eV lower in 2 of 27 (by 4 to 5%), and to such a deeper minimum in 1 of 28 (by 7% of its binding). Cells about twice as large moved 10 barriers by 0.05 eV on average (1.5% of their mean, but 45% of the smallest), and their binding energies by up to 7%, though the cases that depend most on the k-mesh weren't among them. In 4 cases VASP, on the same structures, differed by up to 0.02 eV in the barrier (at most 8%) and up to 0.13 eV in the binding energy (29% of that one).", "definitions": "A minimum counts if the guest has pulled none of the sheet's atoms from its place and lies within 4.7 Å of the defect's axis, or else only where no other was found. A landing is the lowest such one that an atom dropped from that side relaxed into, which can lie within the sheet, or at which the proposed paths stopped at over 2.2 Å from the middle on that side, if the way from there has the same top. A barrier is the path's top over that landing, so it leaves out the energy to get away again afterwards. The binding energy is the free atom's and the empty sheet's, less that of the deepest minimum that counts, which needn't lie on the path. A height is over the sheet's middle plane, as that lies about the atom. The solid metal is fcc Ni.", "empty_sheet": {"cell": "W26Se48", "unstrained_lattice_constant_A": 3.299, "faces_are_alike": true, "widest_straight_channel_radius_to_the_nuclei_A": 3.27, "cell_moment_muB": {"r²SCAN+rVV10": 0.0, "HSE06+rVV10": 0.0, "rev-vdW-DF2": 0.0, "RPBE": 0.0}, "highest_filled_and_lowest_empty_level_from_the_upper_vacuum_eV": {"r²SCAN+rVV10": [-5.24, -4.92], "HSE06+rVV10": [-5.53, -4.79]}, "about": "This is the lowest form that was found from starts near the plain cut. One whose atoms have hopped to other sites could be lower.", "largest_move_as_the_opening_relaxed_A": 0.46}, "free_atom_moment_muB": {"r²SCAN+rVV10": 2.0, "HSE06+rVV10": 2.0, "rev-vdW-DF2": 2.0, "RPBE": 2.0}, "outcome": "From above the atom relaxes as far as it does from below, so no barrier was found on the way in. What holds it back is the depth of its minimum. Another drop stopped further out, at a height of 0.6 Å and 0.3 eV higher in r²SCAN+rVV10, and the hop in from there wasn't climbed. In r²SCAN+rVV10 the opening holds the atom 2.5 eV more tightly than the perfect sheet does, so getting away costs more than passing.", "energies": {"barrier_from_above_eV": {"r²SCAN+rVV10": 0.0}, "binding_energy_eV": {"r²SCAN+rVV10": 5.08, "HSE06+rVV10": 4.55, "rev-vdW-DF2": 5.04, "RPBE": 4.46}, "deepest_minimum_over_the_solid_metal_eV": {"r²SCAN+rVV10": -0.23}, "deepest_minimum_over_an_adatom_on_the_perfect_sheet_eV": {"r²SCAN+rVV10": -2.48, "HSE06+rVV10": -2.77, "rev-vdW-DF2": -2.27, "RPBE": -2.45}}, "agreement": {"binding_energy": "The 4 functionals span 0.62 eV (12% of r²SCAN+rVV10's value), and agree on the sign."}, "landing_from_above": {"height_A": -0.0, "nearest_neighbours_A": {"W": [2.45, 2.68, 2.89]}, "guest_hirshfeld_moment_muB": 1.16, "guest_bader_charge_e": -0.07, "largest_move_of_a_sheet_atom_A": 0.27, "cell_moment_muB": {"r²SCAN+rVV10": 2.0, "HSE06+rVV10": 2.0, "rev-vdW-DF2": 2.0, "RPBE": 2.0}, "highest_filled_and_lowest_empty_level_from_the_upper_vacuum_eV": {"r²SCAN+rVV10": [-5.31, -5.02], "HSE06+rVV10": [-5.55, -4.9]}}, "structures": {"about": "Cartesian positions in Å, from r²SCAN+rVV10, of the guest and of 24 of the sheet's atoms about its way.", "cell": [[14.846, 8.572, 0.0], [-14.846, 8.572, 0.0], [0.0, 0.0, 17.0]], "empty": ["W 3.24 -0.38 0.00", "Se 4.90 -1.01 1.70", "Se 4.90 -1.01 -1.70", "Se -2.94 1.70 1.58", "Se -2.94 1.70 -1.58", "W -1.34 2.98 0.00", "Se -1.60 4.74 1.70", "Se -1.60 4.74 -1.70", "W 1.35 2.98 0.00", "Se 2.91 1.67 1.58", "Se 2.91 1.67 -1.58", "Se 1.60 4.74 1.71", "W 0.00 -5.51 0.00", "W -1.91 -2.66 0.00", "Se 0.01 -3.35 1.58", "Se 0.01 -3.35 -1.58", "W 1.95 -2.62 0.00", "Se 3.32 -3.74 1.70", "Se 3.32 -3.74 -1.70", "Se -3.31 -3.75 1.71", "Se -3.31 -3.75 -1.71", "Se -4.90 -0.99 1.70", "Se -4.90 -0.99 -1.70", "W -3.25 -0.33 0.00"], "landing_from_above": ["Ni -0.38 -0.57 0.00", "W 3.09 -0.25 0.00", "Se 4.82 -0.95 1.66", "Se 4.82 -0.95 -1.66", "Se -2.94 1.73 1.62", "Se -2.94 1.73 -1.62", "W -1.35 2.92 0.00", "Se -1.61 4.72 1.69", "Se -1.61 4.72 -1.69", "W 1.33 2.90 0.00", "Se 2.94 1.73 1.61", "Se 2.94 1.73 -1.61", "Se 1.60 4.71 1.68", "W -0.01 -5.60 0.00", "W -1.70 -2.64 0.00", "Se 0.00 -3.55 1.65", "Se 0.00 -3.55 -1.65", "W 1.69 -2.59 0.00", "Se 3.21 -3.71 1.66", "Se 3.21 -3.71 -1.66", "Se -3.23 -3.73 1.68", "Se -3.23 -3.73 -1.68", "Se -4.79 -0.95 1.66", "Se -4.79 -0.95 -1.66", "W -3.04 -0.23 0.00"]}, "run_times": ["relaxation with r²SCAN+rVV10 in our DFT code (3 atoms): 8 s on 8 vCPUs (AMD EPYC).", "starting structures, relaxed by the learned potential PET-MAD-S 1.6 (74 atoms): 56 s on 4 vCPUs (AMD EPYC).", "r²SCAN+rVV10 relaxations in our DFT code, with searches for lower electronic states, 24 runs (74 to 75 atoms): 590 to 2,869 s each on 16 vCPUs (AMD EPYC).", "a search for resting places and paths, by the learned potential PET-MAD-S 1.6 (75 atoms): 205 s on 8 vCPUs (AMD EPYC).", "single points in our DFT code, with searches for lower electronic states, by r²SCAN+rVV10, rev-vdW-DF2, RPBE, 3 runs (1 to 75 atoms): 107 to 1,872 s each on 16 vCPUs (AMD EPYC).", "HSE06+rVV10 single point in our DFT code, started from r²SCAN+rVV10's, with searches for lower electronic states, 3 runs (1 to 75 atoms): 30 to 145 s each on one H200.", "r²SCAN+rVV10 relaxation of the solid metal in our DFT code (1 atoms): 8 s on 8 vCPUs (AMD EPYC)."]}